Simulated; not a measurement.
{"formula": "Fe2As2O7·2H2O", "space_group": "P2_1/c", "property": "effective masses", "method": {"name": "r²SCAN+U without spin–orbit coupling or phonons, as the bare bands' conductivity masses, averaged over each edge's carriers at 300 K", "program": "The DFT code and BoltzTraP2 26.3.1"}, "notes": ["A carrier's mass is the harmonic mean over directions.", "The distance to the next band is the least at one k-point, among the states within 0.1 eV of the edge.", "The moments are held in their order, which a real crystal may have lost at 300 K. Another order, even of nearly the same energy, can halve or double a heavy mass.", "Values are capped at 50 mₑ. A heavier mass is only rough, and the interpolation's noise can make it far too light.", "These masses can depend strongly on the U, and with the same U two codes differed by a quarter in one of our tests. Real carriers in such a crystal may hop as small polarons, which are left out.", "The remaining notes are on the crystal's structure and ground state.", "In our tests on oxides, the gap in r²SCAN with a U missed measured ones by 0.5 eV on average, and was about as often too wide as too narrow.", "r²SCAN+U can choose the wrong magnetic order, or give one to a crystal that really has none."], "caution": "Some of these results are doubtful; see the notes after them.", "values": {"electron_mass_mₑ": 0.47, "electron_masses_by_direction_mₑ": {"along a": 0.45, "normal to the ab plane": 0.48, "along b": 0.49}, "electron_density_of_states_mass_mₑ": 0.46, "effective_density_of_conduction_states_at_300_K_per_cm3": 7.9e+18, "distance_to_the_next_conduction_band_of_its_spin_eV": 0.57, "hole_mass_mₑ": "over 50", "hole_masses_by_direction_mₑ": {"at 7° from the normal to the bc plane": "over 50", "along b": "over 50", "at 7° from c": "over 50"}, "hole_density_of_states_mass_mₑ": 22, "effective_density_of_valence_states_at_300_K_per_cm3": 2.6e+21, "distance_to_the_next_valence_band_of_its_spin_eV": 0.0}, "structure": {"cell": {"a": 6.665, "b": 14.438, "c": 9.544, "beta": 127.51}, "sites": [["Fe", "4e", 0.1777, 0.1135, 0.416], ["Fe", "4e", 0.3029, 0.7462, 0.8508], ["H", "4e", 0.0339, 0.5519, 0.703], ["H", "4e", 0.1374, 0.0278, 0.7415], ["H", "4e", 0.3775, 0.6046, 0.5396], ["H", "4e", 0.444, 0.1769, 0.8185], ["As", "4e", 0.1331, 0.185, 0.0672], ["As", "4e", 0.3847, 0.5814, 0.1473], ["O", "4e", 0.0276, 0.4996, 0.2654], ["O", "4e", 0.0419, 0.2003, 0.1957], ["O", "4e", 0.0996, 0.6564, 0.6411], ["O", "4e", 0.1872, 0.6499, 0.1538], ["O", "4e", 0.3007, 0.0292, 0.6253], ["O", "4e", 0.318, 0.0834, 0.1425], ["O", "4e", 0.3301, 0.2288, 0.6019], ["O", "4e", 0.4464, 0.6254, 0.0143], ["O", "4e", 0.4875, 0.6558, 0.5623]], "relaxed_in": "r²SCAN+U (U = 2.5 eV on Fe)", "starting_structure": "a measured one from the Crystallography Open Database"}, "ground_state": {"method": "r²SCAN+U", "program": "dft", "energy_above_hull_meV_per_atom": 13, "magnetic_order": "antiferromagnetic"}, "notes_on_the_results": {"notes": ["Holes: 120 mₑ at 7° from the normal to the bc plane, 250 along b and 1200 at 7° from c, with a harmonic mean of 220. Their density-of-states mass, with all bands and valleys, is 22.3 mₑ. At the edge's own wavevector, the next band of its spin lies 0.02 eV lower. Among the states within 0.1 eV of the edge, that vertical distance falls to zero.", "The magnetic cell is twice as large as the crystal's primitive cell. That folds the bands, so the next band can be the same one, brought from another wavevector.", "The interpolation failed our checks on a uniform k-mesh of 40 points, so these masses are from one of 108, with any finer points near the band edges.", "A check of the slopes at some points suggests that the interpolation makes the holes about 8% too heavy."], "on_the_method": {"known_error": "We have no test on magnets or on bands as narrow as its holes', whose masses depend strongly on the functional and the U, and whose real carriers often hop as small polarons."}}, "run_times": {"this_property": ["r²SCAN+U single point with band energies, 19 runs (136 atoms, 32 k-points, spin-polarised): from 2.5 min (bands at 17 k-points) to 17 min (bands at 160 k-points) on 16 vCPUs, summing to 3.4 h.", "BoltzTraP2, band interpolation and Boltzmann transport, 2 runs (136 atoms, 20 bands): 10 s (283 irreducible k-points) and 31 s (768 irreducible k-points) on 4 vCPUs (AMD EPYC).", "Together these used 55 vCPU-hours."]}}